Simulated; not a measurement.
{"formula": "AmSe", "space_group": "Fm-3m", "property": "magnetic ground state among collinear orders", "method": {"name": "r²SCAN+rVV10", "program": "dft", "known_error": "On compounds of Ce, Yb and the actinides in our tests, it told rightly whether a magnet has a net moment or is an antiferromagnet in 29 of 41, and gave moments to 30 of 43 that have no magnetic order."}, "notes": ["The moments are spins alone, and a site's is that within a sphere whose radius is about 0.4 of its atom's shortest bond.", "The values with spin–orbit coupling rest on a further run, with no atom moved and the spins started along c. All the others leave it out.", "The polarisation is averaged over about 0.1 eV.", "Nearly all the compounds of Am from which the hull is built are copies of like elements' compounds, so a missing competing phase is likelier than usual.", "A partly filled 5f shell has several states in r²SCAN, and a calculation can end in one that is up to 0.1 eV per atom above the lowest, with another gap and another ranking of the magnetic orders. In our tests, r²SCAN's volumes for metals with moments on americium ran from 4 to 15% too large. In our tests against measurement, r²SCAN bound trivalent americium too weakly, by about 0.8 eV for each Am atom, and tetravalent by 0.4. So it can make americium divalent where it really isn't.", "The moments on americium are the spins alone, without the orbital moment. In trivalent americium, the usual kind, the orbital moment cancels the spin, so americium may really have no moment.", "r²SCAN+rVV10 can give a metal moments that are too large, or that the real one lacks, and can choose the wrong order."], "caution": "Some of these results are doubtful; see the notes after them.", "structure": {"cell": {"a": 5.998}, "sites": [["Am", "4a", 0, 0, 0], ["Se", "4b", 0.5, 0.5, 0.5]], "relaxed_in": "r²SCAN+rVV10", "starting_structure": "a guess, made by putting other elements into another crystal's structure, with its cell estimated from like compounds, by learned potentials and a fit to DFT's volumes"}, "values": {"magnetic_order": "ferromagnetic", "kind_of_order_is_decided_in_this_method": true, "net_moment_μB_per_formula_unit": 6.97, "magnetisation_T": 1.51, "site_moments_μB": {"Am": 6.47, "Se": -0.08}, "spin_polarisation_at_fermi_level_percent": 66, "with_spin_orbit": {"sizes_of_spin_moments_μB": {"Am": 6.26}, "net_spin_moment_μB_per_formula_unit": 6.78}, "without_it_on_the_same_k_points": {"sizes_of_spin_moments_μB": {"Am": 6.48}, "net_spin_moment_μB_per_formula_unit": 6.97}, "list_of_orders": [{"order": "parallel spins", "energy_meV_per_magnetic_atom": 0}, {"order": "spins opposed in 1/4 of the Am–Am pairs at 4.24 Å and half at 6.00 Å", "energy_meV_per_magnetic_atom": 20}, {"order": "spins opposed in 2/3 of the Am–Am pairs at 4.24 Å and none at 6.00 Å", "energy_meV_per_magnetic_atom": 48}, {"order": "spins opposed in half of the Am–Am pairs at 4.24 Å and all at 6.00 Å", "energy_meV_per_magnetic_atom": 63}]}, "ground_state": {"method": "r²SCAN+rVV10", "program": "dft", "energy_above_hull_meV_per_atom": 0}, "notes_on_the_results": {"notes": ["By their coarse meshes of k-points, the list's energies can be several meV off.", "The pairs that Se bridges at over 140° are Am–Se–Am at 6.00 Å (180°).", "This is the lowest state found from five collinear starts. The list's distances and energies, per Am, are from rougher runs with fewer k-points, on the structure relaxed from parallel spins. With the two compared states relaxed and with the full k-points, the best other state of short period (spins opposed in 2/3 of the pairs at 4.24 Å and none at 6.00 Å) lies 46 meV per Am higher. An order that turns over less often, as with two layers up and two down, or unevenly, as with one spin in four, lies closer to parallel spins, at +19.9 meV per Am with the full k-points, but isn't counted as the best other state. The list leaves out further states, from +68 up.", "It isn't a half-metal: the minority spin has a gap of 2.56 eV, but the Fermi level lies 0.23 eV above it. DFT can miss strong correlation in the 5f bands of americium, so the real states at the Fermi level may be quite different.", "Spin–orbit coupling takes the ground state's density of states at the Fermi level from 0.28 to 0.38 per eV per atom."]}}